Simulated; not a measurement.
{"formula": "C10H17Br2N3", "space_group": "P2_1", "property": "Bader charges", "method": {"name": "r²SCAN+rVV10, with Bader's analysis of the density", "program": "our DFT code", "known_error": "In our tests on over 100 crystals, our DFT code's and VASP's mean charges of an element differed by 0.01 e in the median, and by about 0.3 e at most, in perchlorates, where our DFT code's match a calculation with all the electrons."}, "notes": ["Sites are numbered by element in the order of the structure's list, and are given only where an element's atoms differ by 0.05 e or more.", "A Bader charge is not an oxidation state: in a salt it's usually smaller, and in an alloy it also counts how the atoms share the space.", "Our own script averages the atoms' charges, and gives any maximum of the density on a bond between two like atoms of a non-metal or metalloid to those atoms.", "The remaining notes are on the crystal's structure and ground state.", "In a crystal of molecules, the gap in r²SCAN+rVV10 was typically 35 to 45% narrower than by G₀W₀ in our tests."], "values": {"mean_charges_e": {"C": 0.24, "H": 0.17, "N": -1.25, "Br": -0.75}, "charges_of_unlike_sites_e": {"C1": -0.03, "C2": 0.04, "C3": 0.4, "C4": 0.01, "C5": 1.11, "C6": 0.28, "C7": 0.32, "C8": 0.29, "C9": 0.02, "C10": -0.01, "H1": 0.13, "H2": 0.11, "H3": 0.09, "H4": 0.1, "H5": 0.48, "H6": 0.47, "H7": 0.08, "H8": 0.09, "H9": 0.04, "H10": 0.47, "H11": 0.07, "H12": 0.02, "H13": 0.09, "H14": 0.48, "H15": 0.04, "H16": 0.03, "H17": 0.05, "N1": -1.32, "N2": -1.11, "N3": -1.33}, "mean_basin_volumes_Å3": {"C": 9.2, "H": 5.5, "N": 12.6, "Br": 41.1}}, "structure": {"cell": {"a": 10.422, "b": 6.007, "c": 10.599, "beta": 107.21}, "sites": [["C", "2a", 0.0073, -0.024, 0.1161], ["C", "2a", 0.0329, 0.1727, 0.1914], ["C", "2a", 0.0718, 0.7774, 0.7816], ["C", "2a", 0.12, 0.3918, 0.9256], ["C", "2a", 0.2266, 0.5, 0.8936], ["C", "2a", 0.2792, 0.7717, 0.4376], ["C", "2a", 0.307, 0.8238, 0.7949], ["C", "2a", 0.3397, 0.7518, 0.6708], ["C", "2a", 0.3993, 0.9276, 0.487], ["C", "2a", 0.4452, 0.9019, 0.6389], ["H", "2a", 0.0613, 0.9311, 0.7258], ["H", "2a", 0.0895, 0.8919, 0.0925], ["H", "2a", 0.1331, 0.2412, 0.2273], ["H", "2a", 0.1446, 0.2399, 0.9827], ["H", "2a", 0.1571, 0.6313, 0.544], ["H", "2a", 0.1686, 0.915, 0.55], ["H", "2a", 0.2035, 0.8283, 0.3489], ["H", "2a", 0.2751, 0.9976, 0.7855], ["H", "2a", 0.3087, 0.6015, 0.4231], ["H", "2a", 0.3623, 0.2743, 0.9887], ["H", "2a", 0.3712, 0.5775, 0.6775], ["H", "2a", 0.3667, 0.0979, 0.4595], ["H", "2a", 0.397, 0.8118, 0.8793], ["H", "2a", 0.4292, 0.4658, 0.9016], ["H", "2a", 0.4493, 0.0636, 0.6873], ["H", "2a", 0.4769, 0.8871, 0.4408], ["H", "2a", 0.4564, 0.3244, 0.3226], ["N", "2a", 0.1995, 0.6947, 0.8243], ["N", "2a", 0.2207, 0.7667, 0.5501], ["N", "2a", 0.3495, 0.4147, 0.9318], ["Br", "2a", 0.1231, 0.2701, 0.5739], ["Br", "2a", 0.3614, 0.9659, 0.1334]], "relaxed_in": "r²SCAN+rVV10", "starting_structure": "a measured one from the Crystallography Open Database"}, "ground_state": {"method": "r²SCAN+rVV10", "program": "our DFT code", "energy_above_hull_meV_per_atom": 139, "magnetic_order": "none"}, "notes_on_the_results": {"notes": ["The basins leave out 3% of the cell, where the density is under 0.001 electrons per bohr³.", "The remaining notes are on the crystal's structure and ground state.", "Its volume ends 6% smaller than in the measured structure from which it began. The calculation leaves out thermal and zero-point expansion."]}, "run_times": {"this_property": ["Our DFT code, r²SCAN+rVV10 single point with Bader charges (64 atoms, 54 k-points): 39 s on 16 vCPUs (AMD EPYC)."]}}